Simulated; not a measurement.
{"formula": "Sc2MnPdC", "space_group": "P4/mmm", "property": "orbital make-up of the electronic states", "method": {"name": "r²SCAN, with Löwdin's projections of the states", "program": "our DFT code", "known_error": "In our tests on 61 crystals, our DFT code and VASP agreed within 0.05 eV on a centre and 1 point on a share nine times in ten, but another choice of orbitals often changes a share by 10 to 60% of itself, and typically moves a centre by 0.1 eV, or by 0.3 for an early metal's d and 0.7 for a metal's p."}, "notes": ["Our DFT code projects the states on free atoms' orbitals, made orthogonal by Löwdin's method, and our own script averages over energy, so counts and shares are approximate.", "A shell's centre is the mean energy of the middle 80% of its filled states, over all its element's atoms, and its marks are the means around their 10% and 90% points. Its count includes its share of the bonds, so a formally empty shell has one too.", "Energies are from the Fermi level, and states are counted down to −12 eV, or −17 for Sc 3d and C 2p. A shell may have gaps between its marks, so its centre is a mean and needn't be a level. Weight in a distant band can pull a mark far out, and the centre too.", "Densities of states are of both spins, and are converged to about 5%, except beside narrow peaks and in dips. Those at the Fermi level are averaged over about 0.1 eV, so beside a steep edge they take in its tail.", "The rest of the states lies in shells that aren't named, such as most elements' outer s, or in no orbital, as between the atoms. Most metals' empty p shells aren't projected on, so their neighbours' counts and shares take in part of that weight.", "The d shell of Sc is wide enough to take in part of the neighbours' states, so its weight in the filled states and at the Fermi level can be too high.", "The remaining notes are on the crystal's structure and ground state.", "r²SCAN can give a metal moments that are too large, or that the real one lacks, and can choose the wrong order."], "structure": {"cell": {"a": 4.508, "c": 3.848}, "sites": [["Sc", "2e", 0, 0.5, 0.5], ["Mn", "1a", 0, 0, 0], ["Pd", "1c", 0.5, 0.5, 0], ["C", "1b", 0, 0, 0.5]], "relaxed_in": "r²SCAN", "starting_structure": "a calculated one from the Alexandria database"}, "values": {"filled_shells": {"Sc 3d": {"electrons_per_atom": 1.8, "centre_eV": -2.25, "lower_mark_eV": -5.9, "upper_mark_eV": -0.3}, "Mn 3d": {"electrons_per_atom": 5.5, "centre_eV": -2.98, "lower_mark_eV": -4.7, "upper_mark_eV": -1.1}, "Pd 4d": {"electrons_per_atom": 9.3, "centre_eV": -3.11, "lower_mark_eV": -3.8, "upper_mark_eV": -2.2}, "C 2p": {"electrons_per_atom": 3.6, "centre_eV": -3.19, "lower_mark_eV": -5.1, "upper_mark_eV": -1.2}}, "states_at_the_fermi_level_per_eV_per_atom": 0.44, "mean_states_per_eV_per_atom_in_ranges_from_the_fermi_level": {"−1.5 to 0 eV": 0.51, "−0.3 to 0 eV": 0.59, "0 to 0.3 eV": 0.35, "0 to 1.5 eV": 0.67}, "shares_at_the_fermi_level_percent": {"Sc 3d": 45, "Mn 3d": 15, "Pd 4d": 7, "C 2p": 3, "the rest": 29}, "states_at_the_fermi_level_per_eV_per_atom_of_its_element": {"Sc 3d": 0.49, "Mn 3d": 0.33, "Pd 4d": 0.15, "C 2p": 0.067}}, "ground_state": {"method": "r²SCAN", "program": "our DFT code", "energy_above_hull_meV_per_atom": 0, "magnetic_order": "antiferromagnetic"}, "notes_on_the_results": {"notes": ["Within 1.5 eV of the Fermi level the density of states, per eV and atom and averaged over about 0.1 eV, is highest (0.97) at +1.00 eV. Within 1.5 eV of the Fermi level it is lowest (0.33) at +0.30 eV."]}, "run_times": {"this_property": ["Our DFT code, r²SCAN single point with density of states (10 atoms, 288 k-points, 1,815-point k-mesh for the density of states, spin-polarised): 50 s on 16 vCPUs (AMD EPYC)."]}}